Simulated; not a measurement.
{"formula": "HgCrO4", "space_group": "Cmcm", "property": "infrared spectrum", "method": {"name": "r²SCAN, from the harmonic vibrations at Γ and the Born charges", "program": "dft", "known_error": "In our tests of r²SCAN on 200 measured infrared and Raman lines of 41 crystals, half of the frequencies were within 1.6% and nine in ten within 7%, soft ones worst, but no intensity was compared with a measurement."}, "notes": ["By symmetry, the optical modes are 5Ag + 4B1g + 2B2g + 4B3g, seen in Raman spectra alone; 5B1u + 6B2u + 4B3u, seen in infrared spectra alone; and 3Au, seen in neither.", "Only a few kinds of bond are examined in naming a mode's motion, so it may also stretch others.", "The lines are at their harmonic, transverse frequencies. Stability away from Γ wasn't calculated. Intensities are areas, averaged over directions and for a mole of the formula as it's written. A relative one has the largest as 100, and is null where symmetry forbids the line. Brackets give the direction of the field that is absorbed. Only the main shares of the kinetic energy are given.", "The values leave out spin–orbit coupling.", "The remaining notes are on the crystal's structure and ground state.", "The gap in r²SCAN is typically 20 to 30% too narrow, by our tests."], "structure": {"cell": {"a": 5.734, "b": 8.803, "c": 7.135}, "sites": [["Hg", "4a", 0, 0, 0], ["Cr", "4c", 0, 0.3624, 0.25], ["O", "8f", 0, 0.2583, 0.0637], ["O", "8g", 0.2403, 0.4716, 0.25]], "relaxed_in": "r²SCAN", "starting_structure": "a calculated one from the Materials Project"}, "values": {"infrared_active_lines": 15, "strongest_line_cm-1": 785, "its_intensity_km_per_mol": 2090, "total_intensity_km_per_mol": 4775, "highest_polar_longitudinal_frequency_cm-1": 994, "lines": [{"frequency_cm-1": 49, "symmetry": "Au", "relative_intensity": null, "raman_active": false, "kinetic_energy": "Hg 95%"}, {"frequency_cm-1": 55, "symmetry": "B1u (∥ c)", "relative_intensity": 0, "raman_active": false, "kinetic_energy": "Hg 79%, O 19%"}, {"frequency_cm-1": 75, "symmetry": "B3u (∥ a)", "relative_intensity": 1, "raman_active": false, "kinetic_energy": "O 80%", "motion": "turns CrO₄ groups"}, {"frequency_cm-1": 79, "symmetry": "B3g", "relative_intensity": null, "raman_active": true, "kinetic_energy": "O 66%, Cr 34%", "motion": "shifts CrO₄ groups"}, {"frequency_cm-1": 82, "symmetry": "B1g", "relative_intensity": null, "raman_active": true, "kinetic_energy": "O 80%, Cr 20%"}, {"frequency_cm-1": 90, "symmetry": "Ag", "relative_intensity": null, "raman_active": true, "kinetic_energy": "O 55%, Cr 45%", "motion": "shifts CrO₄ groups"}, {"frequency_cm-1": 105, "symmetry": "B1u (∥ c)", "relative_intensity": 1, "raman_active": false, "kinetic_energy": "Hg 45%, O 31%, Cr 24%"}, {"frequency_cm-1": 111, "symmetry": "B1g", "relative_intensity": null, "raman_active": true, "kinetic_energy": "O 79%, Cr 21%"}, {"frequency_cm-1": 127, "symmetry": "B2u (∥ b)", "relative_intensity": 2, "raman_active": false, "kinetic_energy": "Hg 84%"}, {"frequency_cm-1": 134, "symmetry": "B2g", "relative_intensity": null, "raman_active": true, "kinetic_energy": "O 100%", "motion": "turns CrO₄ groups"}, {"frequency_cm-1": 150, "symmetry": "B2u (∥ b)", "relative_intensity": 3, "raman_active": false, "kinetic_energy": "Hg 51%, O 26%, Cr 22%"}, {"frequency_cm-1": 157, "symmetry": "B3u (∥ a)", "relative_intensity": 9, "raman_active": false, "kinetic_energy": "O 62%, Hg 24%"}, {"frequency_cm-1": 187, "symmetry": "Au", "relative_intensity": null, "raman_active": false, "kinetic_energy": "O 95%", "motion": "turns CrO₄ groups"}, {"frequency_cm-1": 247, "symmetry": "B1u (∥ c)", "relative_intensity": 5, "raman_active": false, "kinetic_energy": "O 79%", "motion": "turns CrO₄ groups"}, {"frequency_cm-1": 281, "symmetry": "B3g", "relative_intensity": null, "raman_active": true, "kinetic_energy": "O 79%, Cr 21%", "motion": "turns CrO₄ groups"}, {"frequency_cm-1": 319, "symmetry": "Ag", "relative_intensity": null, "raman_active": true, "kinetic_energy": "O 98%", "motion": "bends CrO₄ groups"}, {"frequency_cm-1": 345, "symmetry": "B2g", "relative_intensity": null, "raman_active": true, "kinetic_energy": "O 100%", "motion": "bends CrO₄ groups"}, {"frequency_cm-1": 353, "symmetry": "B2u (∥ b)", "relative_intensity": 0, "raman_active": false, "kinetic_energy": "O 91%", "motion": "bends CrO₄ groups"}, {"frequency_cm-1": 364, "symmetry": "B3u (∥ a)", "relative_intensity": 0, "raman_active": false, "kinetic_energy": "O 76%, Cr 24%", "motion": "bends CrO₄ groups"}, {"frequency_cm-1": 372, "symmetry": "B1g", "relative_intensity": null, "raman_active": true, "kinetic_energy": "O 84%, Cr 16%", "motion": "bends CrO₄ groups"}, {"frequency_cm-1": 379, "symmetry": "B3g", "relative_intensity": null, "raman_active": true, "kinetic_energy": "O 89%", "motion": "bends CrO₄ groups"}, {"frequency_cm-1": 381, "symmetry": "Au", "relative_intensity": null, "raman_active": false, "kinetic_energy": "O 99%", "motion": "bends CrO₄ groups"}, {"frequency_cm-1": 387, "symmetry": "B2u (∥ b)", "relative_intensity": 0, "raman_active": false, "kinetic_energy": "O 85%", "motion": "bends CrO₄ groups"}, {"frequency_cm-1": 389, "symmetry": "Ag", "relative_intensity": null, "raman_active": true, "kinetic_energy": "O 85%, Cr 15%", "motion": "bends CrO₄ groups"}, {"frequency_cm-1": 410, "symmetry": "B1u (∥ c)", "relative_intensity": 1, "raman_active": false, "kinetic_energy": "O 85%", "motion": "bends CrO₄ groups"}, {"frequency_cm-1": 734, "symmetry": "B1g", "relative_intensity": null, "raman_active": true, "kinetic_energy": "O 57%, Cr 43%", "motion": "stretches Cr–O antisymmetrically"}, {"frequency_cm-1": 785, "symmetry": "B3u (∥ a)", "relative_intensity": 100, "raman_active": false, "kinetic_energy": "O 63%, Cr 37%", "motion": "stretches Cr–O antisymmetrically"}, {"frequency_cm-1": 823, "symmetry": "Ag", "relative_intensity": null, "raman_active": true, "kinetic_energy": "O 72%, Cr 28%", "motion": "stretches Cr–O antisymmetrically"}, {"frequency_cm-1": 837, "symmetry": "B2u (∥ b)", "relative_intensity": 37, "raman_active": false, "kinetic_energy": "O 80%, Cr 20%", "motion": "stretches Cr–O"}, {"frequency_cm-1": 921, "symmetry": "Ag", "relative_intensity": null, "raman_active": true, "kinetic_energy": "O 90%", "motion": "stretches Cr–O"}, {"frequency_cm-1": 928, "symmetry": "B1u (∥ c)", "relative_intensity": 38, "raman_active": false, "kinetic_energy": "O 67%, Cr 33%", "motion": "stretches Cr–O antisymmetrically"}, {"frequency_cm-1": 936, "symmetry": "B2u (∥ b)", "relative_intensity": 28, "raman_active": false, "kinetic_energy": "O 86%", "motion": "stretches Cr–O"}, {"frequency_cm-1": 941, "symmetry": "B3g", "relative_intensity": null, "raman_active": true, "kinetic_energy": "O 66%, Cr 34%", "motion": "stretches Cr–O antisymmetrically"}]}, "ground_state": {"method": "r²SCAN", "program": "dft", "energy_above_hull_meV_per_atom": 0, "magnetic_order": "none"}, "notes_on_the_results": {"notes": ["The Born charges, as means over directions and each element's atoms, are 2.95 for Hg, 3.76 for Cr and −1.68 for O. A line's dipole needn't follow from the mean Born charges, since their principal values run from 2.87 to 4.61 for Cr and from −4.38 to −0.39 for O."]}, "run_times": {"this_property": ["r²SCAN DFPT Γ-point phonons, permittivity and Born charges with their ground state (12 atoms, 96 k-points, further k-points of its own for the field's response): 26 s on 16 vCPUs (AMD EPYC)."]}}